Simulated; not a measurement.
{"series": "Binding of SO₄²⁻, to give Ru(II) with n × sulfate, at a net charge of +2 − 2n", "what_changes": "the number of ligands, n", "about": "These values are gathered from the members' own records, and the series may have further members that aren't given here. A pair of members is compared in the methods that have both. The methods disagree on it if two put it in opposite orders, each by more than any stated margin, and it's otherwise too close to tell if one is within that margin. Signs are counted likewise. A percentage is null where the mean size is within the margin. Agreement between methods doesn't show that they're right.", "quantities": [{"quantity": "log₁₀ K of binding, with 12 outer waters", "methods_and_checks": ["Single points in def2-TZVPD and SMD water, with any CCSD(T) in a local approximation (DLPNO) and near its basis limit, on B3LYP-D4's structures and vibrations of the lowest forms that a learned potential proposed, at 25 °C. Any CCSD(T) has ωB97M-V's outer waters. All methods share their arrangements, which scatter by about 6 kJ/mol a solute, so small differences between members may be chance. Against 553 binding constants that were measured, or follow from measured constants, ωB97M-V's values with 12 outer waters were 2.5 powers of ten off on average (50% of their mean size), with a mean error of +1.8. The other methods' average misses were: PBE0-D3(BJ) 3.3, r²SCAN-D4 2.9, CCSD(T) 2.5 (on 131). Between like-charged cases that differ only in the ion or the ligand, the 2741 changes were off by 67% of their measured mean size, and 92% of the 1754 of a power of ten or more had the right sign. Within one oxidation state, the 2708 changes were off by 67% of their measured mean size, and 92% of the 1736 of a power of ten or more had the right sign. The check of ωB97M-V, whose marks were 2 powers of ten, 50% and 85%, was missed."], "members": [{"member": "n = 1", "note": "[Ru(H₂O)₆]²⁺ + SO₄²⁻ ⇌ [Ru(SO₄)(H₂O)₅] + H₂O. Its record lists a doubt.", "ωB97M-V": 4.0, "PBE0-D3(BJ)": 5.5, "r²SCAN-D4": 5.1, "CCSD(T)": 5.0}, {"member": "n = 2", "note": "[Ru(SO₄)(H₂O)₅] + SO₄²⁻ ⇌ [Ru(SO₄)₂(H₂O)₄]²⁻ + H₂O. Its record lists a doubt.", "ωB97M-V": 3.0, "PBE0-D3(BJ)": 2.5, "r²SCAN-D4": 3.2}], "agreement": {"margin": 0.5, "all methods": {"on_each_member's_sign": {"agree": 2, "disagree": 0}, "on_each_pair's_order": {"agree": 1, "disagree": 0}}, "PBE0-D3(BJ) against ωB97M-V": {"on_each_member's_sign": {"agree": 2, "disagree": 0}, "on_each_pair's_order": {"agree": 1, "disagree": 0}, "mean_difference": 0.5, "mean_absolute_difference_as_percent_of_the_mean_size": 28.6, "mean_absolute_difference_in_changes_between_members_as_percent_of_their_mean_size": 200.0}, "r²SCAN-D4 against ωB97M-V": {"on_each_member's_sign": {"agree": 2, "disagree": 0}, "on_each_pair's_order": {"agree": 1, "disagree": 0}, "mean_difference": 0.65, "mean_absolute_difference_as_percent_of_the_mean_size": 18.6, "mean_absolute_difference_in_changes_between_members_as_percent_of_their_mean_size": 90.0}}}, {"quantity": "log₁₀ K of binding, with no outer waters", "methods_and_checks": ["Single points in def2-TZVPD and SMD water, with any CCSD(T) in a local approximation (DLPNO) and near its basis limit, on B3LYP-D4's structures and vibrations of the lowest forms that a learned potential proposed, at 25 °C. Each species' form was chosen by ωB97M-V, allowing for outer waters, and so needn't be its lowest without them, or in another method. Against 553 binding constants that were measured, or follow from measured constants, ωB97M-V's values with no outer waters were 9.3 powers of ten off on average (185% of their mean size), with a mean error of +9.3. The other methods' average misses were: PBE0-D3(BJ) 10.0, r²SCAN-D4 10.1, LC-ωPBE-D3(BJ) 10.4, CCSD(T) 9.1 (on 188). Between like-charged cases that differ only in the ion or the ligand, the 2741 changes were off by 121% of their measured mean size, and 93% of the 1754 of a power of ten or more had the right sign. Within one oxidation state, the 2708 changes were off by 120% of their measured mean size, and 93% of the 1736 of a power of ten or more had the right sign. The check of ωB97M-V, whose marks were 2 powers of ten, 50% and 85%, was missed."], "members": [{"member": "n = 1", "note": "[Ru(H₂O)₆]²⁺ + SO₄²⁻ ⇌ [Ru(SO₄)(H₂O)₅] + H₂O. Its record lists a doubt.", "ωB97M-V": 11.5, "PBE0-D3(BJ)": 12.6, "r²SCAN-D4": 13.5, "LC-ωPBE-D3(BJ)": 11.6, "CCSD(T)": 12.5}, {"member": "n = 2", "note": "[Ru(SO₄)(H₂O)₅] + SO₄²⁻ ⇌ [Ru(SO₄)₂(H₂O)₄]²⁻ + H₂O. Its record lists a doubt.", "ωB97M-V": 8.0, "PBE0-D3(BJ)": 8.5, "r²SCAN-D4": 9.7, "LC-ωPBE-D3(BJ)": 7.6}], "agreement": {"margin": 0.5, "all methods": {"on_each_member's_sign": {"agree": 2, "disagree": 0}, "on_each_pair's_order": {"agree": 1, "disagree": 0}}, "PBE0-D3(BJ) against ωB97M-V": {"on_each_member's_sign": {"agree": 2, "disagree": 0}, "on_each_pair's_order": {"agree": 1, "disagree": 0}, "mean_difference": 0.8, "mean_absolute_difference_as_percent_of_the_mean_size": 8.2, "mean_absolute_difference_in_changes_between_members_as_percent_of_their_mean_size": 17.1}, "r²SCAN-D4 against ωB97M-V": {"on_each_member's_sign": {"agree": 2, "disagree": 0}, "on_each_pair's_order": {"agree": 1, "disagree": 0}, "mean_difference": 1.85, "mean_absolute_difference_as_percent_of_the_mean_size": 19.0, "mean_absolute_difference_in_changes_between_members_as_percent_of_their_mean_size": 8.6}, "LC-ωPBE-D3(BJ) against ωB97M-V": {"on_each_member's_sign": {"agree": 2, "disagree": 0}, "on_each_pair's_order": {"agree": 1, "disagree": 0}, "mean_difference": -0.15, "mean_absolute_difference_as_percent_of_the_mean_size": 2.6, "mean_absolute_difference_in_changes_between_members_as_percent_of_their_mean_size": 14.3}}}, {"quantity": "the product's shortest bond from the centre to that ligand, in Å", "methods_and_checks": ["B3LYP-D4 in C-PCM water, with no outer waters. Each species' form was chosen by ωB97M-V, allowing for outer waters, and so needn't be its lowest without them, or in another method."], "members": [{"member": "n = 1", "note": "In [Ru(SO₄)(H₂O)₅].", "B3LYP-D4": 2.12}, {"member": "n = 2", "note": "In [Ru(SO₄)₂(H₂O)₄]²⁻.", "B3LYP-D4": 2.138}]}]}